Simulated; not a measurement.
{"material": "VNi₃ on F-terminated diamond(111)", "family": "contacts to diamond", "design": {"semiconductor": "diamond", "face": "(111)", "contact": "VNi3", "termination": "F"}, "name": "VNi₃ on F-terminated diamond(111)", "semiconductor": "diamond", "semiconductor_face": "(111)", "contact": "VNi3", "contact_structure": "relaxed from COD 1537762", "contact_space_group": "I4/mmm", "spin": "none, so any magnetic order is left out", "terminating_element": "F", "segregated_element": null, "method": "Periodic cells of alternating semiconductor and contact, each with two interfaces and its own orientation of the contact, which takes the strain. The learned potential PET-MAD chose each cell's endings and arrangement. Our DFT code then relaxed all but the semiconductor's middle in r²SCAN (PAW, 480 eV). A barrier joins r²SCAN's Fermi level to the bulk's HSE06 band edges through the electrostatic potential in that middle, with spin–orbit coupling in the valence edge. It and the interface energy are means of the cell's two interfaces. The interface energy is against the bulk semiconductor and the strained contact, whose strain energy is the learned potential's, at the chemical potentials given, which are in the middle of any range that is left free, and against the pure element for any added atoms. That with no reservoir has each cell at the potentials that favour it least, of those that the two crystals allow. A relaxation has settled once its forces are under 0.12 eV/Å and the next step promises under 0.03 eV, or once they are under 0.35 eV/Å and two steps have gained under 0.03 eV.", "check_against_measurements": {"summary": "This method failed its comparison with measurements on such contacts. Against published hole barriers of 38 contacts on bare or terminated diamond, it was 0.62 eV off (root mean square), and 0.31 eV too high on average. The difference between two contacts or terminations was 0.66 eV off, which ties with the 0.67 eV of predicting none. Compounds and interface energies are unchecked. That comparison came before terminated faces were made to keep their order, and a rerun of most of those cases was no better. The calculated gap is 5.30 eV, against a measured 5.47 (as quoted by Baumann and Nemanich, Journal of Applied Physics 83, 2072, 1998). So these values are this method's, and aren't known to be a real contact's.", "properties": {}}, "notes": ["the interface energy includes the added atoms' binding, against their own gas or crystal, so it can be negative", "every interface is clean and at 0 K; the search lets the outer 3 to 4 Å of each crystal mix, which for a reactive metal can take up most or all of the contact, as that may be only 11 Å thick", "the search is short and can miss the lowest arrangement, and the barriers have no image lowering or band bending", "the k-mesh is shifted to leave out the zone's centre, so states at a band's very edge aren't sampled; a negative barrier means that the Fermi level lies in the band, and its size is rough", "VASP supplied the band edges' small steps from the k-mesh to the true extrema, and the spin–orbit shift", "each face has one terminating atom for each of its outer atoms, and the search favoured arrangements that keep that layer on it under the contact"], "electron_barrier_eV": 1.43, "hole_barrier_eV": 3.87, "hse06_band_gap_eV": 5.3, "interface_energy_J_per_m2": -3.24, "interface_energy_with_no_reservoir_J_per_m2": -3.24, "values_are": "means over the cells", "cells_without_a_result": 0, "barrier_standard_error_eV": 0.16, "barrier_standard_error_is": "from the 0.23 eV by which such a contact's cells usually scatter", "chemical_potentials_against_the_elements_eV": {"C": 0.0, "V": -0.45, "Ni": -0.15}, "cells": [{"contact_face": "(112)", "contact_strains_percent": [2.0, 0.6], "area_angstrom2": 22.0, "formula": "C80F8Ni21V7", "electron_barrier_eV": 1.42, "hole_barrier_eV": 3.88, "interface_energy_J_per_m2": -3.24, "k_mesh": [6, 6, 1], "largest_force_eV_per_angstrom": 0.186, "relaxation_settled": true, "thickest_mixed_layer_angstrom": 0.0, "contact_atoms": 28, "contact_atoms_over_3.6_angstrom_from_the_semiconductors": 28, "structure_from_the_learned_potential": {"lattice_angstrom": [[0.0, 4.361, 0.0], [-5.035, 0.0, 0.0], [-0.023, -1.245, 38.79]], "species": ["V", "Ni", "Ni", "Ni", "Ni", "Ni", "Ni", "V", "F", "F", "F", "F", "C", "C", "C", "C", "C", "C", "C", "C", "C", "C", "C", "C", "C", "C", "C", "C", "C", "C", "C", "C", "C", "C", "C", "C", "C", "C", "C", "C", "C", "C", "C", "C", "C", "C", "C", "C", "C", "C", "C", "C", "C", "C", "C", "C", "C", "C", "C", "C", "C", "C", "C", "C", "C", "C", "C", "C", "C", "C", "C", "C", "C", "C", "C", "C", "C", "C", "C", "C", "C", "C", "C", "C", "C", "C", "C", "C", "C", "C", "C", "C", "F", "F", "F", "F", "V", "Ni", "Ni", "Ni", "Ni", "Ni", "Ni", "V", "Ni", "V", "Ni", "Ni", "Ni", "V", "Ni", "Ni", "Ni", "V", "Ni", "Ni"], "cartesian_positions_angstrom": [[-1.248, 3.595, -16.359], [-3.765, 3.603, -16.375], [-2.521, 1.43, -16.407], [-5.008, 1.432, -16.406], [-2.482, 4.341, -14.443], [-0.01, 4.34, -14.443], [-1.246, 2.177, -14.43], [-3.762, 2.192, -14.443], [-3.771, 2.179, -11.913], [-5.026, 4.36, -11.898], [-1.249, 2.175, -11.896], [-2.509, -0.007, -11.9], [-3.774, 2.178, -10.51], [-5.03, -0.007, -10.508], [-1.253, 2.179, -10.508], [-2.512, 4.357, -10.511], [-5.03, 2.902, -10.018], [-2.514, 2.903, -10.022], [-3.771, 0.723, -10.021], [-1.253, 0.724, -10.018], [-1.256, 0.725, -8.471], [-3.772, 0.724, -8.473], [-2.517, 2.905, -8.47], [-5.028, 2.9, -8.471], [-5.03, 1.447, -7.96], [-2.515, 1.451, -7.959], [-1.252, 3.63, -7.965], [-3.775, 3.632, -7.961], [-2.516, 1.451, -6.416], [-5.033, 1.451, -6.42], [-1.259, 3.632, -6.421], [-3.773, 3.632, -6.42], [-1.256, 2.178, -5.907], [-3.775, 2.179, -5.904], [-5.033, 4.357, -5.908], [-2.516, 4.358, -5.907], [-1.258, 2.18, -4.366], [-3.776, 2.178, -4.363], [0.0, -0.0, -4.367], [-2.515, -0.002, -4.369], [-3.774, 0.722, -3.854], [0.001, 2.908, -3.853], [-1.258, 0.725, -3.854], [-2.517, 2.907, -3.854], [-3.777, 0.727, -2.313], [0.0, 2.907, -2.313], [-1.259, 0.727, -2.313], [-2.518, 2.907, -2.313], [-2.518, 1.454, -1.799], [-3.777, 3.634, -1.799], [0.0, 1.454, -1.799], [-1.259, 3.634, -1.799], [-2.518, 1.454, -0.257], [-3.777, 3.634, -0.257], [0.0, 1.454, -0.257], [-1.259, 3.634, -0.257], [-1.259, 2.18, 0.257], [-2.518, 4.361, 0.257], [-3.777, 2.18, 0.257], [0.0, 4.361, 0.257], [-1.259, 2.18, 1.799], [-2.518, 4.361, 1.799], [-3.777, 2.18, 1.799], [0.0, 4.361, 1.799], [0.0, 2.907, 2.313], [-1.259, 0.727, 2.313], [-2.518, 2.907, 2.313], [-3.777, 0.727, 2.313], [0.002, 2.903, 3.853], [-1.259, 0.724, 3.854], [-2.516, 2.902, 3.853], [-3.776, 0.722, 3.854], [-2.518, 1.449, 4.364], [-5.035, 1.449, 4.363], [-1.258, 3.63, 4.365], [-3.775, 3.629, 4.367], [-2.513, 1.446, 5.904], [-1.251, 3.632, 5.906], [0.003, 1.45, 5.902], [-3.773, 3.628, 5.908], [-1.255, 2.178, 6.415], [-3.772, 2.173, 6.417], [-2.514, 4.354, 6.416], [0.007, 4.359, 6.417], [-1.254, 2.178, 7.962], [-3.772, 2.174, 7.967], [-2.516, 4.354, 7.968], [-5.03, 4.354, 7.968], [-2.514, 2.9, 8.453], [-1.256, 0.723, 8.445], [0.006, 2.901, 8.455], [-3.773, 0.722, 8.459], [-2.505, 2.896, 9.845], [-1.254, 0.72, 9.837], [0.01, 2.891, 9.849], [-3.771, 0.714, 9.865], [-3.779, 0.705, 12.39], [-1.264, 0.724, 12.369], [-0.025, 2.918, 12.381], [-2.5, 2.917, 12.382], [-5.028, 1.47, 14.349], [-2.539, 1.47, 14.351], [-3.784, 3.66, 14.316], [-1.267, 3.666, 14.298], [-1.266, 2.236, 16.355], [-3.786, 2.232, 16.37], [-0.007, 0.051, 16.35], [-2.527, 0.052, 16.352], [-3.786, 0.829, 18.366], [-1.269, 0.829, 18.366], [-2.526, 3.008, 18.367], [-0.01, 3.01, 18.367], [-1.268, 3.784, 20.376], [-3.787, 3.786, 20.364], [-0.009, 1.604, 20.381], [-2.53, 1.606, 20.382]]}, "structure_relaxed_in_r2scan": {"lattice_angstrom": [[0.0, 4.361, 0.0], [-5.035, 0.0, 0.0], [-0.029, -1.268, 40.608]], "species": ["V", "Ni", "Ni", "Ni", "Ni", "Ni", "Ni", "V", "F", "F", "F", "F", "C", "C", "C", "C", "C", "C", "C", "C", "C", "C", "C", "C", "C", "C", "C", "C", "C", "C", "C", "C", "C", "C", "C", "C", "C", "C", "C", "C", "C", "C", "C", "C", "C", "C", "C", "C", "C", "C", "C", "C", "C", "C", "C", "C", "C", "C", "C", "C", "C", "C", "C", "C", "C", "C", "C", "C", "C", "C", "C", "C", "C", "C", "C", "C", "C", "C", "C", "C", "C", "C", "C", "C", "C", "C", "C", "C", "C", "C", "C", "C", "F", "F", "F", "F", "V", "Ni", "Ni", "Ni", "Ni", "Ni", "Ni", "V", "Ni", "V", "Ni", "Ni", "Ni", "V", "Ni", "Ni", "Ni", "V", "Ni", "Ni"], "cartesian_positions_angstrom": [[-1.256, 3.588, -17.351], [-3.774, 3.622, -17.401], [-2.512, 1.439, -17.432], [-5.035, 1.439, -17.432], [-2.472, 4.336, -15.433], [-0.04, 4.336, -15.433], [-1.256, 2.19, -15.393], [-3.773, 2.181, -15.523], [-3.771, 2.187, -11.892], [-5.036, 4.362, -11.889], [-1.26, 2.173, -11.889], [-2.512, 0.002, -11.894], [-3.775, 2.182, -10.532], [-5.034, -0.0, -10.53], [-1.258, 2.182, -10.531], [-2.516, 4.36, -10.536], [-5.034, 2.907, -10.027], [-2.518, 2.908, -10.026], [-3.774, 0.727, -10.031], [-1.259, 0.727, -10.03], [-1.26, 0.728, -8.483], [-3.778, 0.728, -8.484], [-2.52, 2.909, -8.478], [-5.037, 2.905, -8.48], [-5.037, 1.452, -7.965], [-2.518, 1.454, -7.967], [-1.259, 3.636, -7.965], [-3.78, 3.636, -7.968], [-2.518, 1.453, -6.427], [-5.035, 1.454, -6.426], [-1.26, 3.635, -6.425], [-3.776, 3.634, -6.429], [-1.259, 2.18, -5.914], [-3.776, 2.181, -5.913], [-5.035, 4.36, -5.913], [-2.519, 4.361, -5.912], [-1.258, 2.18, -4.371], [-3.775, 2.18, -4.369], [0.001, -0.001, -4.37], [-2.516, -0.0, -4.369], [-3.776, 0.726, -3.856], [0.001, 2.907, -3.856], [-1.257, 0.727, -3.856], [-2.516, 2.907, -3.856], [-3.777, 0.727, -2.313], [0.0, 2.907, -2.313], [-1.259, 0.727, -2.313], [-2.518, 2.907, -2.313], [-2.518, 1.454, -1.799], [-3.777, 3.634, -1.799], [0.0, 1.454, -1.799], [-1.259, 3.634, -1.799], [-2.518, 1.454, -0.257], [-3.777, 3.634, -0.257], [0.0, 1.454, -0.257], [-1.259, 3.634, -0.257], [-1.259, 2.18, 0.257], [-2.518, 4.361, 0.257], [-3.777, 2.18, 0.257], [0.0, 4.361, 0.257], [-1.259, 2.18, 1.799], [-2.518, 4.361, 1.799], [-3.777, 2.18, 1.799], [0.0, 4.361, 1.799], [0.0, 2.907, 2.313], [-1.259, 0.727, 2.313], [-2.518, 2.907, 2.313], [-3.777, 0.727, 2.313], [-0.001, 2.906, 3.856], [-1.261, 0.726, 3.856], [-2.52, 2.907, 3.856], [-3.778, 0.726, 3.857], [-2.519, 1.454, 4.37], [-5.037, 1.453, 4.37], [-1.26, 3.631, 4.368], [-3.778, 3.632, 4.372], [-2.519, 1.453, 5.91], [-1.262, 3.636, 5.909], [-0.002, 1.452, 5.909], [-3.779, 3.634, 5.912], [-1.26, 2.182, 6.422], [-3.779, 2.18, 6.424], [-2.52, 4.361, 6.424], [-0.003, 4.36, 6.425], [-1.26, 2.181, 7.97], [-3.778, 2.18, 7.974], [-2.519, 4.361, 7.974], [-5.036, 4.36, 7.974], [-2.518, 2.906, 8.474], [-1.259, 0.727, 8.471], [-0.002, 2.907, 8.474], [-3.778, 0.726, 8.474], [-2.519, 2.906, 9.838], [-1.258, 0.726, 9.834], [-0.0, 2.901, 9.839], [-3.775, 0.734, 9.842], [-3.804, 0.752, 13.247], [-1.286, 0.743, 13.117], [-0.07, 2.958, 13.155], [-2.501, 2.958, 13.155], [-5.064, 1.494, 15.155], [-2.542, 1.494, 15.155], [-3.803, 3.672, 15.123], [-1.286, 3.707, 15.074], [-1.285, 2.256, 17.161], [-3.803, 2.248, 17.17], [-0.032, 0.067, 17.151], [-2.539, 0.067, 17.151], [-3.803, 0.832, 19.167], [-1.285, 0.832, 19.166], [-2.543, 3.012, 19.167], [-0.027, 3.012, 19.167], [-1.285, 3.768, 21.172], [-3.803, 3.775, 21.164], [-0.031, 1.596, 21.182], [-2.539, 1.596, 21.182]]}}, {"contact_face": "(112)", "contact_strains_percent": [2.0, 0.6], "area_angstrom2": 22.0, "formula": "C80F8Ni21V7", "electron_barrier_eV": 1.44, "hole_barrier_eV": 3.86, "interface_energy_J_per_m2": -3.24, "k_mesh": [6, 6, 1], "largest_force_eV_per_angstrom": 0.195, "relaxation_settled": true, "thickest_mixed_layer_angstrom": 0.0, "contact_atoms": 28, "contact_atoms_over_3.6_angstrom_from_the_semiconductors": 28, "structure_from_the_learned_potential": {"lattice_angstrom": [[0.0, 4.361, 0.0], [-5.035, 0.0, 0.0], [-0.015, -1.665, 38.792]], "species": ["V", "Ni", "Ni", "Ni", "Ni", "Ni", "Ni", "V", "F", "F", "F", "F", "C", "C", "C", "C", "C", "C", "C", "C", "C", "C", "C", "C", "C", "C", "C", "C", "C", "C", "C", "C", "C", "C", "C", "C", "C", "C", "C", "C", "C", "C", "C", "C", "C", "C", "C", "C", "C", "C", "C", "C", "C", "C", "C", "C", "C", "C", "C", "C", "C", "C", "C", "C", "C", "C", "C", "C", "C", "C", "C", "C", "C", "C", "C", "C", "C", "C", "C", "C", "C", "C", "C", "C", "C", "C", "C", "C", "C", "C", "C", "C", "F", "F", "F", "F", "V", "Ni", "Ni", "Ni", "Ni", "Ni", "Ni", "V", "Ni", "Ni", "V", "Ni", "Ni", "Ni", "V", "Ni", "Ni", "Ni", "V", "Ni"], "cartesian_positions_angstrom": [[-2.511, 2.943, -16.362], [0.008, 2.938, -16.379], [-3.783, 0.746, -16.413], [-1.236, 0.746, -16.411], [-3.744, 2.195, -14.447], [-1.273, 2.194, -14.448], [-2.508, -0.002, -14.432], [0.01, 4.341, -14.45], [-0.007, 0.003, -11.917], [-2.522, 0.006, -11.899], [-1.262, 2.184, -11.896], [-3.781, 2.19, -11.899], [-1.253, 2.175, -10.504], [-2.513, 4.354, -10.51], [-5.03, -0.008, -10.514], [-3.774, 2.178, -10.505], [-2.512, 2.902, -10.017], [0.005, 2.903, -10.019], [-3.771, 0.721, -10.025], [-1.254, 0.718, -10.024], [-2.514, 2.906, -8.467], [0.005, 2.909, -8.468], [-3.776, 0.725, -8.469], [-1.258, 0.718, -8.469], [-3.771, 3.633, -7.955], [-5.038, 1.452, -7.958], [-1.254, 3.629, -7.955], [-2.514, 1.452, -7.96], [-3.774, 3.632, -6.416], [-2.516, 1.448, -6.417], [-1.254, 3.635, -6.417], [0.001, 1.451, -6.415], [0.004, 4.357, -5.903], [-2.515, 4.355, -5.903], [-1.259, 2.18, -5.906], [-3.775, 2.178, -5.904], [-2.517, -0.002, -4.364], [0.0, 4.363, -4.366], [-3.778, 2.176, -4.363], [-1.26, 2.179, -4.367], [-3.775, 0.721, -3.853], [-0.002, 2.909, -3.852], [-1.258, 0.726, -3.855], [-2.517, 2.906, -3.851], [-3.777, 0.727, -2.313], [0.0, 2.907, -2.313], [-1.259, 0.727, -2.313], [-2.518, 2.907, -2.313], [-2.518, 1.454, -1.799], [-3.777, 3.634, -1.799], [0.0, 1.454, -1.799], [-1.259, 3.634, -1.799], [-2.518, 1.454, -0.257], [-3.777, 3.634, -0.257], [0.0, 1.454, -0.257], [-1.259, 3.634, -0.257], [-1.259, 2.18, 0.257], [-2.518, 4.361, 0.257], [-3.777, 2.18, 0.257], [0.0, 4.361, 0.257], [-1.259, 2.18, 1.799], [-2.518, 4.361, 1.799], [-3.777, 2.18, 1.799], [0.0, 4.361, 1.799], [0.0, 2.907, 2.313], [-1.259, 0.727, 2.313], [-2.518, 2.907, 2.313], [-3.777, 0.727, 2.313], [-0.0, 2.905, 3.853], [-1.259, 0.728, 3.851], [-2.52, 2.907, 3.85], [-3.777, 0.728, 3.852], [-1.262, 3.634, 4.36], [-0.001, 1.45, 4.364], [-2.518, 1.458, 4.36], [-3.776, 3.635, 4.365], [-1.258, 3.635, 5.904], [-0.001, 1.454, 5.904], [-2.52, 1.458, 5.903], [-3.778, 3.634, 5.906], [-1.258, 2.179, 6.418], [0.003, 4.361, 6.419], [-3.781, 2.184, 6.414], [-2.522, 4.366, 6.418], [-2.519, 4.363, 7.967], [-1.258, 2.181, 7.967], [-5.04, 4.364, 7.97], [-3.778, 2.179, 7.966], [-2.517, 2.907, 8.451], [-1.262, 0.728, 8.454], [-3.778, 0.726, 8.454], [-0.002, 2.908, 8.458], [-2.514, 2.907, 9.845], [-3.778, 0.73, 9.848], [-1.262, 0.727, 9.842], [-5.036, 2.904, 9.866], [-5.04, 2.927, 12.383], [-2.524, 2.91, 12.366], [-1.286, 0.714, 12.379], [-3.761, 0.713, 12.381], [-3.8, 2.161, 14.346], [-1.252, 2.162, 14.345], [-0.009, -0.028, 14.315], [-2.527, -0.036, 14.296], [-1.266, 3.579, 16.348], [-3.786, 3.579, 16.348], [-0.009, 1.4, 16.366], [-2.525, 1.397, 16.352], [-3.783, 0.621, 18.363], [-1.268, 0.621, 18.363], [-2.527, 2.801, 18.363], [-0.007, 2.802, 18.364], [-1.265, 2.024, 20.378], [-3.785, 2.024, 20.378], [-0.008, 4.204, 20.36], [-2.524, 4.208, 20.374]]}, "structure_relaxed_in_r2scan": {"lattice_angstrom": [[0.0, 4.361, 0.0], [-5.035, 0.0, 0.0], [-0.002, -1.615, 40.592]], "species": ["V", "Ni", "Ni", "Ni", "Ni", "Ni", "Ni", "V", "F", "F", "F", "F", "C", "C", "C", "C", "C", "C", "C", "C", "C", "C", "C", "C", "C", "C", "C", "C", "C", "C", "C", "C", "C", "C", "C", "C", "C", "C", "C", "C", "C", "C", "C", "C", "C", "C", "C", "C", "C", "C", "C", "C", "C", "C", "C", "C", "C", "C", "C", "C", "C", "C", "C", "C", "C", "C", "C", "C", "C", "C", "C", "C", "C", "C", "C", "C", "C", "C", "C", "C", "C", "C", "C", "C", "C", "C", "C", "C", "C", "C", "C", "C", "F", "F", "F", "F", "V", "Ni", "Ni", "Ni", "Ni", "Ni", "Ni", "V", "Ni", "Ni", "V", "Ni", "Ni", "Ni", "V", "Ni", "Ni", "Ni", "V", "Ni"], "cartesian_positions_angstrom": [[-2.52, 2.952, -17.308], [-0.003, 2.918, -17.358], [-3.776, 0.74, -17.39], [-1.264, 0.74, -17.39], [-3.736, 2.204, -15.389], [-1.305, 2.204, -15.389], [-2.52, -0.01, -15.35], [-0.002, 4.361, -15.482], [0.003, -0.001, -11.9], [-2.517, 0.001, -11.896], [-1.263, 2.184, -11.896], [-3.783, 2.18, -11.898], [-1.258, 2.18, -10.537], [-2.519, 4.361, -10.538], [-5.038, -0.0, -10.539], [-3.774, 2.178, -10.539], [-2.517, 2.907, -10.035], [0.003, 2.907, -10.036], [-3.778, 0.725, -10.034], [-1.261, 0.727, -10.033], [-2.518, 2.905, -8.487], [-0.002, 2.909, -8.488], [-3.778, 0.728, -8.487], [-1.258, 0.727, -8.487], [-3.776, 3.634, -7.973], [-5.036, 1.456, -7.97], [-1.261, 3.634, -7.971], [-2.518, 1.452, -7.971], [-3.777, 3.633, -6.43], [-2.519, 1.453, -6.428], [-1.259, 3.633, -6.428], [0.001, 1.455, -6.428], [0.0, 4.361, -5.918], [-2.518, 4.36, -5.917], [-1.26, 2.179, -5.916], [-3.776, 2.181, -5.915], [-2.519, -0.0, -4.374], [0.0, 4.361, -4.374], [-3.778, 2.183, -4.372], [-1.259, 2.18, -4.374], [-3.777, 0.728, -3.856], [-0.002, 2.908, -3.855], [-1.26, 0.726, -3.856], [-2.517, 2.907, -3.855], [-3.777, 0.727, -2.313], [0.0, 2.907, -2.313], [-1.259, 0.727, -2.313], [-2.518, 2.907, -2.313], [-2.518, 1.454, -1.799], [-3.777, 3.634, -1.799], [0.0, 1.454, -1.799], [-1.259, 3.634, -1.799], [-2.518, 1.454, -0.257], [-3.777, 3.634, -0.257], [0.0, 1.454, -0.257], [-1.259, 3.634, -0.257], [-1.259, 2.18, 0.257], [-2.518, 4.361, 0.257], [-3.777, 2.18, 0.257], [0.0, 4.361, 0.257], [-1.259, 2.18, 1.799], [-2.518, 4.361, 1.799], [-3.777, 2.18, 1.799], [0.0, 4.361, 1.799], [0.0, 2.907, 2.313], [-1.259, 0.727, 2.313], [-2.518, 2.907, 2.313], [-3.777, 0.727, 2.313], [-0.0, 2.906, 3.856], [-1.26, 0.728, 3.855], [-2.518, 2.908, 3.854], [-3.776, 0.726, 3.854], [-1.259, 3.635, 4.369], [0.001, 1.451, 4.367], [-2.519, 1.455, 4.368], [-3.776, 3.634, 4.37], [-1.259, 3.634, 5.912], [0.0, 1.455, 5.91], [-2.517, 1.455, 5.912], [-3.776, 3.633, 5.914], [-1.258, 2.18, 6.425], [0.0, 4.362, 6.421], [-3.777, 2.179, 6.425], [-2.518, 4.362, 6.424], [-2.517, 4.362, 7.968], [-1.261, 2.18, 7.969], [-5.035, 4.361, 7.967], [-3.775, 2.182, 7.968], [-2.517, 2.909, 8.471], [-1.258, 0.727, 8.471], [-3.776, 0.727, 8.47], [-0.001, 2.907, 8.469], [-2.513, 2.899, 9.832], [-3.779, 0.737, 9.833], [-1.258, 0.737, 9.834], [-5.035, 2.897, 9.834], [-5.039, 2.9, 13.27], [-2.522, 2.912, 13.139], [-1.307, 0.697, 13.177], [-3.736, 0.697, 13.177], [-3.778, 2.161, 15.179], [-1.265, 2.161, 15.179], [-0.004, -0.018, 15.146], [-2.521, -0.052, 15.097], [-1.268, 3.589, 17.176], [-3.775, 3.589, 17.176], [-0.004, 1.407, 17.195], [-2.522, 1.4, 17.186], [-3.78, 0.645, 19.193], [-1.263, 0.645, 19.193], [-2.521, 2.825, 19.192], [-0.004, 2.825, 19.193], [-1.268, 2.061, 21.208], [-3.775, 2.061, 21.209], [-0.004, 4.243, 21.19], [-2.522, 4.25, 21.198]]}}], "run_times": ["structure search with the learned potential PET-MAD, 5 runs (116 to 233 atoms): 808 to 1,901 s each on 16 vCPUs (AMD EPYC, Intel Xeon).", "r²SCAN relaxation in our DFT code, 2 runs (116 atoms): 1,087 to 1,126 s each on 16 vCPUs (Intel Xeon).", "r²SCAN single point in our DFT code, 2 runs (116 atoms): 238 to 485 s each on 16 vCPUs (AMD EPYC, Intel Xeon)."]}